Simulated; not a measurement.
{"material": "amorphous SiO₂/largely crystalline HfO₂ with an oxide layer of 50% Dy and 50% Nb", "family": "dipole layers between amorphous silica and largely crystalline hafnia", "design": {"dopant": "Dy", "codopant": "Nb", "share": 50}, "added_cations_1e14_per_cm2": {"Dy": 3.63, "Nb": 3.63}, "method": "Learned potentials made this structure. NEP89 quenched the two films, and PET-MAD relaxed them, and then, with every mass set to 25 u, melted the middle of the stack at 5000 K, held it at 3200 K for 4.5 ps, cooled it to 1400 K in 9 ps and then to 100 K, and relaxed it. r²SCAN in our DFT code at 500 eV (PAW, Γ point, dipole correction) then relaxed it for up to 12 steps, towards 0.12 eV/Å. Atoms tagged 0 stayed where the potentials put them, and those tagged 2 moved as one body. The undoped stacks' and crystalline oxides' values were calculated beforehand in our DFT code, with the same PAW files. A threshold shift is the vacuum step of a blank, which is the same stack with a layer of HfO₂, less this stack's. The learned potential is poor for open 4f shells, so it melted Y in place of Dy, and only the DFT relaxation tells the two apart. There Dy is trivalent, with its 4f electrons held in the core, so their levels are left out of the gap.", "check_against_measurements": "This method missed its check: for six elements, differences between mean shifts were 0.32 V off, where 0.25 was allowed and predicting no change gives 0.44. That supports a large change's direction, and not its size. The other quantities are unchecked. Measured with Dy alone, in other stacks: about −0.25 V from a 1 nm cap, of which an unknown share reached the interface (Van Elshocht et al., Journal of Vacuum Science and Technology B 27, 209, 2009). No measured shift was compared for Nb.", "limits": "There is no silicon channel, gate metal or fixed charge, and the layer was put at the interface by hand. The potentials have no explicit long-range electrostatics. PET-MAD's energies favour large dipoles more than r²SCAN's do, so it probably exaggerates differences between layers. The slab's free faces can set its gap. The melt's height is fixed by an assumed volume for each oxide, which the added thickness mostly repeats.", "note": "This is one small glass. Its step scatters from glass to glass by 0.6 to 1.2 V, depending on the layer, so only the mean of many is a prediction. A state's shares are as our DFT code divides it among the atoms, and another division would give other shares.", "caution": "Some of these results are doubtful; see the notes after them.", "zero_of_the_shifts": "The blank only adds HfO₂ to HfO₂, which should shift nothing, yet its vacuum step lies 0.26 ± 0.05 V from that of the stack with no layer, for an unknown cause. So the zero of these shifts is unsure by about that much, and those from the blank were mostly more negative than the measured ones.", "threshold_shift_of_all_cells_V": {"mean": -0.308, "standard_error": 0.074, "cells": 126, "mean_from_the_stack_with_no_layer": -0.041}, "r2SCAN": {"vacuum_step_hafnia_less_silica_eV": -1.422, "slab_gap_eV": 2.792, "highest_filled_state_shares": {"O": 0.93, "Si": 0.0, "Hf": 0.07, "Dy": 0.0, "Nb": 0.0}, "lowest_empty_state_shares": {"O": 0.31, "Si": 0.01, "Hf": 0.04, "Dy": 0.01, "Nb": 0.64}, "threshold_shift_V": -0.223, "largest_force_left_eV_per_angstrom": 0.118, "dopants": {"Dy": {"effective_coordination_number": 5.65, "oxygen_bond_angstrom": 2.271, "share_of_its_oxygens_on_Si": 0.48, "share_of_its_oxygens_on_Hf": 0.52}, "Nb": {"effective_coordination_number": 4.6, "oxygen_bond_angstrom": 1.924, "share_of_its_oxygens_on_Si": 0.15, "share_of_its_oxygens_on_Hf": 0.65}}, "Si_O_Si_bridges": 42, "oxygens_on_one_Si": 12, "O_O_bonds": 0}, "structure_from_the_learned_potentials": {"cell_angstrom": [10.5, 10.5, 29.0], "elements": "O Si Si O O Si Si O O Si O O Si O O O O O Si O O O O O O O O O Si O O Si O O O Si Si O O O Si O O O Si O O Si O O Si Si Si O Si O O O O Si O O Si Si Si O Si Si O O O O O O Hf O Hf Hf O O O O Hf Hf O Hf O O O O O O Hf Hf O O Hf Hf O O Hf O O Hf Hf O O O O Hf Hf O O Hf O O Hf O O O O O Hf O O Hf O Hf O Hf O O O O Hf O O O Hf O O O O Hf Dy Nb O Dy O Nb O Nb O O O O O O O O Dy O O O Dy O O Nb", "tags": "011101000001011010001111010101010000000011110111101000111001010111011001112211222121221112221211221122122221111211211122121212111222221211221121111111111111111111111111", "positions_angstrom": [[0.079, 10.281, 7.437], [9.106, 2.253, 10.51], [6.674, 6.517, 9.995], [1.308, 3.87, 9.647], [1.404, 2.57, 7.234], [6.984, 3.582, 8.834], [5.028, 10.358, 6.802], [2.867, 2.865, 5.123], [10.083, 4.404, 7.457], [9.795, 4.608, 5.846], [2.537, 8.238, 8.206], [8.474, 3.365, 9.498], [1.362, 2.436, 5.612], [8.837, 8.936, 11.836], [6.136, 10.396, 10.687], [9.0, 10.304, 5.278], [8.249, 6.964, 10.205], [5.268, 10.115, 8.381], [1.043, 3.939, 8.033], [8.203, 4.44, 5.494], [8.504, 9.361, 9.161], [5.911, 7.867, 9.485], [0.169, 3.268, 14.282], [0.172, 8.491, 9.953], [4.459, 1.349, 6.498], [9.209, 1.072, 13.797], [0.972, 0.906, 5.222], [3.929, 9.302, 10.723], [0.024, 10.211, 5.8], [1.645, 1.154, 15.679], [4.045, 9.175, 6.269], [6.289, 1.525, 10.904], [6.815, 3.069, 7.278], [0.403, 8.743, 5.279], [2.076, 5.134, 7.639], [9.358, 0.05, 8.49], [3.682, 5.298, 7.86], [0.218, 3.483, 5.085], [10.279, 6.094, 5.396], [7.656, 1.917, 5.159], [5.561, 6.587, 12.838], [4.608, 3.389, 20.208], [5.869, 6.064, 11.336], [5.408, 1.813, 12.214], [0.621, 7.326, 6.019], [3.71, 5.202, 9.505], [7.85, 1.615, 11.315], [5.212, 9.325, 9.782], [5.281, 8.113, 13.035], [2.228, 7.192, 5.808], [0.346, 7.227, 14.717], [4.264, 2.882, 5.97], [7.805, 0.562, 6.024], [8.265, 0.832, 7.569], [9.549, 2.642, 13.367], [6.012, 2.561, 9.682], [6.637, 5.186, 9.01], [6.435, 10.212, 6.019], [4.238, 3.925, 7.227], [2.25, 5.094, 10.268], [4.31, 6.599, 7.107], [1.48, 6.461, 9.928], [3.308, 7.849, 6.817], [2.546, 5.512, 13.377], [1.141, 7.681, 8.919], [9.863, 1.114, 9.633], [7.058, 3.302, 5.707], [9.07, 8.386, 10.343], [5.958, 4.016, 15.128], [5.545, 3.432, 5.09], [0.199, 7.421, 7.603], [9.962, 2.793, 11.783], [4.034, 6.775, 16.522], [1.597, 9.228, 18.049], [4.245, 3.739, 22.389], [0.363, 3.742, 23.864], [0.274, 9.018, 19.727], [0.758, 5.263, 19.734], [5.66, 5.494, 21.906], [3.13, 5.489, 22.101], [2.804, 0.238, 23.912], [3.966, 8.171, 18.665], [6.908, 1.988, 23.49], [5.606, 6.729, 18.11], [8.382, 5.49, 22.101], [6.909, 8.988, 23.49], [9.484, 6.391, 15.237], [9.634, 3.929, 20.239], [7.379, 2.774, 18.977], [8.054, 7.238, 23.913], [5.614, 3.742, 23.861], [5.657, 1.992, 21.904], [8.578, 9.686, 13.643], [1.66, 8.987, 23.491], [4.33, 1.118, 14.51], [6.909, 6.296, 16.273], [1.659, 5.488, 23.492], [4.246, 7.24, 22.39], [9.682, 8.67, 17.948], [10.429, 8.733, 14.26], [1.659, 1.988, 23.489], [0.363, 0.242, 23.863], [2.207, 5.212, 18.128], [9.496, 3.739, 22.389], [9.495, 7.241, 22.39], [0.362, 7.244, 23.866], [0.408, 1.993, 21.906], [2.177, 1.674, 18.308], [10.355, 2.973, 18.105], [8.736, 7.007, 17.307], [2.409, 7.291, 17.761], [3.132, 8.988, 22.101], [8.374, 9.172, 15.739], [3.278, 10.301, 18.844], [8.055, 0.238, 23.912], [4.532, 0.219, 20.335], [5.824, 1.738, 19.772], [1.836, 3.564, 20.065], [2.804, 7.236, 23.914], [3.131, 1.991, 22.1], [6.71, 0.914, 16.31], [8.381, 8.99, 22.101], [4.266, 4.92, 15.808], [2.805, 3.738, 23.915], [4.889, 4.802, 17.824], [9.495, 0.24, 22.388], [10.052, 5.705, 18.15], [0.644, 1.84, 19.747], [7.125, 8.249, 18.009], [4.244, 0.24, 22.388], [5.612, 0.243, 23.862], [0.41, 5.494, 21.907], [8.381, 1.99, 22.1], [5.612, 7.242, 23.865], [7.209, 8.604, 20.144], [0.409, 8.992, 21.905], [9.352, 0.703, 17.228], [7.593, 5.645, 18.537], [6.91, 5.488, 23.491], [5.66, 8.992, 21.906], [1.387, 7.202, 19.678], [9.086, 7.696, 20.255], [8.055, 3.738, 23.914], [3.402, 3.475, 18.66], [0.309, 9.817, 16.288], [8.617, 4.01, 18.459], [4.207, 5.836, 13.564], [4.742, 10.09, 12.627], [3.301, 3.217, 16.51], [3.467, 1.24, 16.119], [3.683, 10.077, 16.804], [7.775, 10.303, 17.248], [1.714, 0.057, 20.133], [5.901, 7.195, 20.025], [4.607, 1.651, 18.153], [1.171, 7.516, 16.101], [7.02, 10.47, 19.211], [8.145, 3.459, 13.751], [1.341, 6.602, 13.577], [2.419, 4.916, 11.876], [0.944, 3.343, 16.181], [6.742, 10.324, 13.605], [6.915, 6.088, 13.61], [9.718, 0.274, 20.229], [6.526, 1.884, 14.235], [8.535, 4.076, 16.482], [2.467, 4.659, 14.76], [7.63, 5.038, 15.028]]}, "structure_after_r2SCAN": {"cell_angstrom": [10.5, 10.5, 29.0], "elements": "O Si Si O O Si Si O O Si O O Si O O O O O Si O O O O O O O O O Si O O Si O O O Si Si O O O Si O O O Si O O Si O O Si Si Si O Si O O O O Si O O Si Si Si O Si Si O O O O O O Hf O Hf Hf O O O O Hf Hf O Hf O O O O O O Hf Hf O O Hf Hf O O Hf O O Hf Hf O O O O Hf Hf O O Hf O O Hf O O O O O Hf O O Hf O Hf O Hf O O O O Hf O O O Hf O O O O Hf Dy Nb O Dy O Nb O Nb O O O O O O O O Dy O O O Dy O O Nb", "tags": "011101000001011010001111010101010000000011110111101000111001010111011001112211222121221112221211221122122221111211211122121212111222221211221121111111111111111111111111", "positions_angstrom": [[0.079, 10.281, 7.437], [9.199, 2.259, 10.468], [6.797, 6.503, 9.906], [1.338, 3.842, 9.634], [1.404, 2.57, 7.234], [7.048, 3.573, 8.815], [5.028, 10.358, 6.802], [2.867, 2.865, 5.123], [10.083, 4.404, 7.457], [9.795, 4.608, 5.846], [2.537, 8.238, 8.206], [8.547, 3.361, 9.462], [1.362, 2.436, 5.612], [8.952, 8.786, 11.825], [6.277, 10.381, 10.628], [9.0, 10.304, 5.278], [8.378, 6.909, 10.094], [5.268, 10.115, 8.381], [1.043, 3.939, 8.033], [8.203, 4.44, 5.494], [8.548, 9.349, 9.179], [6.04, 7.858, 9.412], [0.54, 3.105, 14.129], [0.248, 8.486, 9.94], [4.459, 1.349, 6.498], [9.413, 1.027, 13.678], [0.972, 0.906, 5.222], [4.098, 9.218, 10.756], [0.024, 10.211, 5.8], [2.063, 1.044, 15.61], [4.045, 9.175, 6.269], [6.395, 1.504, 10.871], [6.815, 3.069, 7.278], [0.403, 8.743, 5.279], [2.076, 5.134, 7.639], [9.358, 0.05, 8.49], [3.682, 5.298, 7.86], [0.218, 3.483, 5.085], [10.279, 6.094, 5.396], [7.656, 1.917, 5.159], [5.784, 6.523, 12.782], [5.098, 3.276, 20.031], [6.039, 6.049, 11.263], [5.554, 1.762, 12.202], [0.621, 7.326, 6.019], [3.751, 5.194, 9.49], [7.95, 1.655, 11.315], [5.329, 9.297, 9.76], [5.435, 8.021, 13.06], [2.228, 7.192, 5.808], [0.683, 7.184, 14.563], [4.264, 2.882, 5.97], [7.805, 0.562, 6.024], [8.265, 0.832, 7.569], [9.852, 2.572, 13.259], [6.094, 2.552, 9.673], [6.713, 5.175, 8.936], [6.435, 10.212, 6.019], [4.238, 3.925, 7.227], [2.298, 5.048, 10.252], [4.31, 6.599, 7.107], [1.516, 6.421, 9.935], [3.308, 7.849, 6.817], [2.805, 5.409, 13.293], [1.171, 7.641, 8.912], [9.912, 1.095, 9.606], [7.058, 3.302, 5.707], [9.156, 8.336, 10.303], [6.326, 3.93, 15.027], [5.545, 3.432, 5.09], [0.199, 7.421, 7.603], [10.166, 2.749, 11.666], [4.433, 6.682, 16.355], [2.026, 9.115, 17.871], [4.772, 3.614, 22.207], [0.89, 3.617, 23.682], [0.722, 8.888, 19.542], [1.211, 5.137, 19.544], [6.188, 5.369, 21.725], [3.658, 5.364, 21.919], [3.332, 0.113, 23.73], [4.37, 8.035, 18.523], [7.436, 1.863, 23.308], [6.027, 6.639, 17.947], [8.909, 5.364, 21.92], [7.437, 8.863, 23.308], [9.836, 6.338, 15.058], [10.1, 3.827, 20.068], [7.856, 2.639, 18.779], [8.581, 7.113, 23.732], [6.141, 3.617, 23.68], [6.185, 1.867, 21.722], [8.84, 9.608, 13.599], [2.187, 8.862, 23.309], [4.743, 1.05, 14.485], [7.314, 6.231, 16.164], [2.187, 5.363, 23.31], [4.774, 7.114, 22.209], [10.101, 8.583, 17.771], [10.791, 8.704, 14.123], [2.187, 1.863, 23.308], [0.891, 0.117, 23.681], [2.644, 5.103, 17.956], [10.024, 3.614, 22.208], [10.023, 7.116, 22.208], [0.89, 7.119, 23.684], [0.936, 1.868, 21.724], [2.667, 1.543, 18.174], [10.821, 2.867, 17.955], [9.163, 6.905, 17.166], [2.81, 7.175, 17.571], [3.659, 8.863, 21.92], [8.698, 9.026, 15.611], [3.742, 10.109, 18.718], [8.582, 0.113, 23.73], [5.038, 0.094, 20.147], [6.293, 1.642, 19.585], [2.307, 3.451, 19.907], [3.332, 7.111, 23.732], [3.658, 1.866, 21.919], [7.174, 0.822, 16.153], [8.908, 8.865, 21.92], [4.611, 4.818, 15.67], [3.333, 3.613, 23.733], [5.301, 4.715, 17.664], [10.022, 0.115, 22.207], [10.498, 5.592, 17.961], [1.131, 1.712, 19.574], [7.557, 8.148, 17.886], [4.772, 0.115, 22.207], [6.14, 0.118, 23.68], [0.938, 5.369, 21.725], [8.909, 1.865, 21.918], [6.14, 7.117, 23.683], [7.666, 8.484, 19.989], [0.937, 8.867, 21.724], [9.805, 0.597, 17.027], [8.046, 5.538, 18.399], [7.437, 5.363, 23.309], [6.187, 8.867, 21.725], [1.82, 7.083, 19.491], [9.556, 7.562, 20.069], [8.583, 3.613, 23.732], [3.856, 3.376, 18.511], [0.763, 9.731, 16.132], [9.07, 3.911, 18.28], [4.472, 5.673, 13.445], [4.95, 10.014, 12.634], [3.694, 3.13, 16.37], [3.901, 1.132, 16.089], [4.148, 9.934, 16.681], [8.214, 10.211, 17.11], [2.195, -0.095, 19.978], [6.324, 7.095, 19.865], [5.08, 1.568, 17.961], [1.544, 7.432, 15.933], [7.497, 10.36, 19.064], [8.49, 3.445, 13.626], [1.664, 6.565, 13.419], [2.571, 4.774, 11.826], [1.363, 3.193, 16.025], [7.006, 10.214, 13.489], [7.15, 6.024, 13.525], [10.207, 0.165, 20.046], [6.889, 1.801, 14.067], [8.95, 4.023, 16.315], [2.728, 4.62, 14.708], [7.968, 4.968, 14.886]]}, "notes_on_the_results": {"known_limit": "Where our DFT code holds a lanthanide's 4f shell in the core, it uses pslibrary's PAW files with an added f projector. That projector was set by agreement with VASP, so a repeat in VASP isn't wholly independent. "}, "run_times": ["melt and quench of 2 cells with the learned potential PET-MAD, 64 runs (168 atoms): 1,987 to 5,715 s each on 4 vCPUs (AMD EPYC, Intel Xeon).", "r²SCAN relaxation in our DFT code, 127 runs (168 atoms): 121 to 622 s each on 16 vCPUs (AMD EPYC, Intel Xeon).", "HSE06 single point in our DFT code, 4 runs (168 atoms): 424 to 1,151 s each on 16 vCPUs (AMD EPYC, Intel Xeon)."]}